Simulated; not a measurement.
{"formula": "CoGe4", "space_group": "P3_121", "property": "optical response and colour of a metal", "method": {"name": "r²SCAN", "program": "dft", "known_error": "In our tests on 21 metals, its reflectance near 633 nm missed the measured one by 4 percentage points in the median, but by 19 to 28 in copper, TiN and AuAl₂, and in an earlier test by 38 in VN."}, "notes": ["The spectrum is that of independent particles, without local fields or spin–orbit coupling. The free electrons' damping isn't calculated, but taken as 0.1 eV. The transitions between bands are smeared by 0.1 eV, and their lifetimes, which would smooth peaks and dips, are left out.", "A reflectance is a flat surface's at normal incidence, and the colour is that of its mirror reflection in daylight. They and ε are means over polarisations. The film is free-standing and has that mean ε, and the sunlight is AM1.5G. The sphere is far smaller than the wavelength, and a value for a range is a mean over photon energy.", "The lowest plasmon is taken as the first energy at which ε₁ rises through zero with an ε₂ under 2, or under 5 if that zero is sharp. The strongest peak of energy loss can lie far higher. Over 8 eV ε₁ often grazes zero, so the plasmon can be many eV wide, and another zero could have counted. Its energy hasn't been tested against measurement.", "The remaining notes are on the crystal's structure and ground state.", "r²SCAN puts the magnetic metals Cr, Fe and Co too low in energy beside many of their compounds, so one that has been made can seem unstable, most of all where that element is among its competing phases."], "structure": {"cell": {"a": 6.052, "c": 7.639}, "sites": [["Co", "3a", 0.318, 0, "1/3"], ["Ge", "3b", 0.061, 0, "5/6"], ["Ge", "3b", 0.615, 0, "5/6"], ["Ge", "6c", 0.2336, 0.4922, 0.9374]], "relaxed_in": "r²SCAN", "starting_structure": "a guess, made by putting other elements into a known structure and scaling its cell"}, "values": {"unscreened_plasma_energy_of_free_electrons_eV": 1.89, "least_unscreened_plasma_energy_over_polarisations_eV": 1.25, "polarisation_of_plasmon_and_onset": "along c", "lowest_plasmon_eV": 18.12, "interband_onset_eV": null, "reflectance_percent": {"450 nm": 63, "550 nm": 63, "633 nm": 62, "650 nm": 62}, "permittivity_at_633_nm": {"ε1": 18, "ε2": 46}, "interband_ε2": {"0.5 eV": 34, "0.75 eV": 33, "1 eV": 34, "1.25 eV": 36, "1.5 eV": 41, "2 eV": 46, "3 eV": 31, "5 eV": 11}, "colour_CIELAB": {"L*": 83, "a*": 0, "b*": 0, "C*": 0}, "sunlight_absorbed_by_an_opaque_piece_percent": 39, "daylight_through_a_10_nm_film_percent": 9, "width_of_hyperbolic_range_eV": 0.0, "absorption_of_a_small_sphere_in_water_um2_per_um3": {"400 to 700 nm": 6.7, "700 to 1350 nm": 2.0}, "mean_interband_ε2_from_800_to_2500_nm": 36}, "ground_state": {"method": "r²SCAN", "program": "dft", "energy_above_hull_meV_per_atom": 141, "magnetic_order": "none"}, "notes_on_the_results": {"notes": ["The free electrons' plasma energy is 1.89 eV (1.3 across c and 2.8 along c). The plasmon is given for light polarised along c, where the crystal conducts best. That polarisation's ε₁ first rises through zero at 0.27 eV, but with an ε₂ of 54 that is too damped to count as a plasmon. The lowest zero that is sharp, or has little loss, is the plasmon at 18.12 eV.", "Up to 8 eV, the mean ε₂ of the transitions between bands has a local peak of 46 at 2.0 eV. For light polarised along c, the ε₂ of the transitions between bands is already over 1 at 0.3 eV, the lowest energy that is looked at, so no onset is given. A clear window, in which it stays under 1 just above the plasmon, is looked for only where the plasmon lies under 5 eV.", "At 633 nm, depending on the polarisation, it reflects 63% across c and 61% along c, a contrast of 2 points.", "The absorption of a small sphere of it in water has no strong, clear peak between 0.5 and 5 eV, but rises to 37 μm² per μm³ by 5 eV. The sphere's plasmon needs ε₁ near −3.5 and a small ε₂.", "From 2.63 eV to 2.75 eV, ε₁ is negative for one polarisation and positive for another. But to count as hyperbolic it has to be larger in size than ε₂ in both, and no such range is 0.05 eV wide. Within that stretch it comes nearest at 2.66 eV, where ε is 1.4 + 37i across c and −1.4 + 36i along c."]}, "run_times": {"this_property": ["r²SCAN single point with independent-particle optics (15 atoms, 288 k-points, 198 bands, k·p interpolation between the k-points): 2.7 min on 4 vCPUs (AMD EPYC)."]}}